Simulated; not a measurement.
{"formula": "C10H22N4S2", "space_group": "P2_1/c", "property": "orbital make-up of the electronic states", "method": {"name": "r²SCAN+rVV10, with Löwdin's projections of the states", "program": "our DFT code", "known_error": "In our tests on 61 crystals, our DFT code and VASP agreed within 0.05 eV on a centre and 1 point on a share nine times in ten, but another choice of orbitals often changes a share by 10 to 60% of itself, and typically moves a centre by 0.1 eV, or by 0.3 for an early metal's d and 0.7 for a metal's p."}, "notes": ["Our DFT code projects the states on free atoms' orbitals, made orthogonal by Löwdin's method, and our own script averages over energy, so counts and shares are approximate.", "A shell's centre is the mean energy of the middle 80% of its filled states, over all its element's atoms, and its marks are the means around their 10% and 90% points. Its count includes its share of the bonds, so a formally empty shell has one too.", "What a shell has below the lowest energy that is counted, as in the 2s bands of N, O and F, is left out, so its count can be short.", "Energies are from the valence-band top, and states are counted down to −12 eV. A shell may have gaps between its marks, so its centre is a mean and needn't be a level. Weight in a distant band can pull a mark far out, and the centre too.", "The shares of the highest filled and the lowest empty state are means over any states that are degenerate with them. Those within 0.3 eV can differ, since a flatter band nearby can outweigh that state.", "The remaining notes are on the crystal's structure and ground state.", "In a crystal of molecules, the gap in r²SCAN+rVV10 was typically 35 to 45% narrower than by G₀W₀ in our tests."], "caution": "Some of these results are doubtful; see the notes after them.", "values": {"filled_shells": {"C 2p": {"electrons_per_atom": 2.9, "centre_eV": -5.55, "lower_mark_eV": -8.5, "upper_mark_eV": -3.5}, "H 1s": {"electrons_per_atom": 0.6, "centre_eV": -5.99, "lower_mark_eV": -9.6, "upper_mark_eV": -4.4}, "N 2p": {"electrons_per_atom": 3.0, "centre_eV": -4.28, "lower_mark_eV": -8.2, "upper_mark_eV": -0.3}, "S 3p": {"electrons_per_atom": 4.4, "centre_eV": -1.61, "lower_mark_eV": -5.7, "upper_mark_eV": -0.1}}, "shares_within_0.3_eV_of_the_valence_band_top_percent": {"S 3p": 70, "N 2p": 27, "C 2p": 2, "the rest": 1}, "shares_within_0.3_eV_of_the_conduction_band_bottom_percent": {"C 2p": 32, "N 2p": 10, "H 1s": 7, "S 3p": 3, "the rest": 48}, "shares_of_the_highest_filled_state_percent": {"S 3p": 69, "N 2p": 27, "C 2p": 3, "the rest": 1}, "shares_of_the_lowest_empty_state_percent": {"C 2p": 34, "N 2p": 6, "H 1s": 6, "S 3p": 2, "the rest": 52}}, "structure": {"cell": {"a": 8.872, "b": 7.723, "c": 12.696, "beta": 125.59}, "sites": [["C", "4e", 0.0398, 0.0799, 0.4902], ["C", "4e", 0.136, 0.537, 0.6997], ["C", "4e", 0.3083, 0.2473, 0.5503], ["C", "4e", 0.3228, 0.0736, 0.7168], ["C", "4e", 0.3268, 0.5671, 0.0461], ["H", "4e", -0.002, 0.198, 0.5139], ["H", "4e", 0.0011, 0.089, 0.3916], ["H", "4e", 0.2476, 0.253, 0.4471], ["H", "4e", 0.2538, 0.174, 0.7346], ["H", "4e", 0.2562, 0.1455, 0.0764], ["H", "4e", 0.2682, 0.5631, 0.9433], ["H", "4e", 0.2914, 0.6878, 0.0711], ["H", "4e", 0.2936, 0.5538, 0.2375], ["H", "4e", 0.4591, 0.2471, 0.6091], ["H", "4e", 0.4718, 0.0951, 0.7721], ["H", "4e", 0.4766, 0.5496, 0.1053], ["N", "4e", 0.2486, 0.0808, 0.5764], ["N", "4e", 0.2541, 0.6308, 0.7182], ["S", "4e", 0.0238, 0.5954, 0.3228]], "relaxed_in": "r²SCAN+rVV10", "starting_structure": "a measured one from the Crystallography Open Database"}, "ground_state": {"method": "r²SCAN+rVV10", "program": "our DFT code", "energy_above_hull_meV_per_atom": 170, "magnetic_order": "none"}, "notes_on_the_results": {"notes": ["The rest of the states lies in shells that aren't named, such as most elements' outer s, or in no orbital, as between the atoms. At the conduction-band bottom it is so large that the named shells are a poor description.", "The remaining notes are on the crystal's structure and ground state.", "Its volume ends 5% smaller than in the measured structure from which it began. The calculation leaves out thermal and zero-point expansion."]}, "run_times": {"this_property": ["Our DFT code, r²SCAN+rVV10 single point with density of states (76 atoms, 36 k-points, 294-point k-mesh for the density of states): 2.9 min on 16 vCPUs (Intel Xeon)."]}}